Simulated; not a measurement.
{"formula": "KBOF2", "space_group": "P2_1/c", "property": "refractive index and optical absorption", "method": {"name": "r²SCAN by independent particles, moved to HSE06's gap, without excitons, local fields, phonons or spin–orbit coupling", "program": "dft", "known_error": "In our tests on 54 crystals with direct gaps over 1.2 eV, it missed the refractive index measured below the gap by 3% on average, while Abbe numbers were about a quarter too high, and absorption near the edge was often only half the measured."}, "notes": ["The onsets share the error of HSE06's gap. In our tests on 19 crystals other than halides to which it gave over 6 eV, HSE06 missed the measured gap, mostly an edge of absorption, by 0.65 eV on average, and was usually too narrow.", "The remaining notes are on the crystal's structure and ground state.", "The gap in r²SCAN is typically 20 to 30% too narrow, by our tests."], "structure": {"cell": {"a": 9.732, "b": 6.919, "c": 15.077, "beta": 128.7}, "sites": [["K", "4e", 0.1039, 0.0928, 0.431], ["K", "4e", 0.2852, 0.5664, 0.5823], ["K", "4e", 0.347, 0.7163, 0.8527], ["B", "4e", 0.0844, 0.1476, 0.1762], ["B", "4e", 0.2859, 0.1079, 0.6913], ["B", "4e", 0.346, 0.2332, 0.8654], ["O", "4e", 0.1414, 0.2386, 0.6256], ["O", "4e", 0.1999, 0.1392, 0.2967], ["O", "4e", 0.3576, 0.0828, 0.8062], ["F", "4e", 0.051, 0.549, 0.6313], ["F", "4e", 0.0896, 0.7152, 0.3665], ["F", "4e", 0.2292, 0.5818, 0.1357], ["F", "4e", 0.3431, 0.1514, 0.9531], ["F", "4e", 0.421, 0.1662, 0.6827], ["F", "4e", 0.4902, 0.6547, 0.0692]], "relaxed_in": "r²SCAN", "starting_structure": "a measured one from the Crystallography Open Database"}, "values": {"refractive_index_at_long_wavelengths": 1.42, "electronic_permittivity": 2.02, "refractive_index_at_589_nm": 1.43, "birefringence_at_long_wavelengths": 0.006, "birefringence_at_589_nm": 0.006, "abbe_number": 120, "onset_of_direct_absorption_at_1_per_μm_eV": 8.83, "onset_above_band_gap_eV": 0.73, "onset_of_direct_absorption_at_10_per_μm_eV": 10.37, "direct_absorption_at_589_nm_per_μm": 0, "efficiency_of_an_ideal_solar_cell_0.5_μm_thick_by_direct_absorption_percent": 0.0}, "ground_state": {"method": "r²SCAN", "program": "dft", "energy_above_hull_meV_per_atom": 0, "magnetic_order": "none"}, "notes_on_the_results": {"notes": ["Every transition is moved up by 1.19 eV, which makes the least direct gap 8.11 eV, as in HSE06. That is also its band gap.", "The transition across r²SCAN's least direct gap, at Γ, is weak: its Kane energy 2|p|²/m is 0.05 eV, as a mean over polarisations. The first transition at that point whose mean Kane energy is 1 eV or more lies 0.70 eV higher.", "Direct absorption that is under 1 per μm, but can still matter in a thick piece, begins at the least direct gap of 8.11 eV.", "Some polarisation reaches 1 per μm at 8.81 eV, and at 8.90 eV all of them do, a spread of 0.09 eV. The first polarisation lies along b and the last nearly perpendicular to the ab plane, 90° apart.", "Up to 15 eV, the mean ε₂, smoothed by 0.1 eV, has peaks of 1.1 at 11.9 eV, 1.0 at 12.6 eV and 1.4 at 13.9 eV."]}, "run_times": {"this_property": ["HSE06 single point with band energies (60 atoms, 8 k-points, bands at 4 k-points): 38 s on 32 vCPUs (AMD EPYC).", "r²SCAN single point with independent-particle optics (60 atoms, 24 k-points, 388 bands, k·p interpolation between the k-points): 56 s on 16 vCPUs (AMD EPYC).", "r²SCAN single point with independent-particle optics (60 atoms, 24 k-points, 1 k-point for the optics, 129 empty bands): 42 s on 16 vCPUs (AMD EPYC).", "Together these used 46 vCPU-minutes."]}}